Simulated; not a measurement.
{"material": "amorphous Ge₂₉Se₇₁", "family": "infrared chalcogenide glasses", "design": {"base": "Se", "second": "Ge", "second_percent": 29, "third": null, "third_percent": 0, "fourth": null, "fourth_percent": 0}, "nominal_atomic_percent": {"Ge": 29.0, "Se": 71.0}, "method": "One cell of this glass, which learned potentials quenched from the melt and DFT then relaxed. One cell's values scatter about the glass's. The melts were cooled under a load, which was chosen to bring six trial glasses near their measured densities. So fast a quench leaves more disorder than a real glass has, and the composition may really crystallise or unmix. VASP then calculated the cells in r²SCAN+rVV10 at one k-point, without spin. A learned potential proposes how the ions follow a strain or a field, and directions in which it slides are pinned. That can leave one cell's modulus a fifth too high. The moduli are Voigt's averages, an upper bound. Neighbours are counted within 0.4 Å of the sum of their covalent radii but not across four-membered rings, and their means are over the atoms. The mean bond length averages each kind of bond's median. The formation energy is from the elements' crystals and molecules, with no correction. The electrons' responses are plain r²SCAN's. The spectrum is of independent electrons on a finer mesh, with the empty bands raised by HSE06's shift. Tauc's line is fitted where α is 100,000 to 400,000 per cm. The index is at 1550 nm, from that spectrum alone. The index leaves out the defects' absorption, below the Tauc gap or under 0.25 eV in r²SCAN. A nearly gapless cell's index can be a fifth from the others'.", "check_against_measurements": {"summary": "Against measurements on chalcogenide films and glasses, this method's mean error, and its root-mean-square error in a change, were: density 3% low and 4% (32 cases, and 1 with no value); Young's modulus 14% low and 20% (32 cases); index 7% high and 11% (18 cases); dielectric constant κ 4% high and 24% (8 cases, and 2 with no value); Tauc gap 22% low and 29% (27 cases). Over amorphous materials of all sorts, they were 1% high and 2% for 50 bond lengths, and 1% high and 13% for 53 coordination numbers. Between like materials the Tauc gap did no better than predicting no change. There were too few cases to judge dielectric constant κ. No formation energy or thermal conductivity was compared.", "properties": {"density": {"bar": "met", "least_change_taken_as_resolved": "10%"}, "Young's modulus": {"bar": "missed, with an error in a change of 20%, against a bar of 13% and 44% for predicting no change", "least_change_taken_as_resolved": "22%"}, "refractive index": {"bar": "missed, with an error in a change of 11%, against a bar of 3.5% and 22% for predicting no change", "least_change_taken_as_resolved": "13%"}, "mean bond length": {"bar": "missed, with an error in a change of 2.7% among films, against a bar of 2% and 22% for predicting no change", "least_change_taken_as_resolved": "4%"}, "mean coordination number": {"bar": "missed, with an error in a change of 13% (15% among films), against a bar of 10% and 69% for predicting no change", "least_change_taken_as_resolved": "17%"}}, "failed": {"Tauc gap, between like materials": "an error in a change of 29%, against a bar of 9% and 24% for predicting no change"}}, "atoms_in_the_cell": {"Ge": 29, "Se": 71}, "density_g_per_cm3": 4.05, "youngs_modulus_gpa": 13.488, "mean_coordination": 2.58, "mean_bond_length_angstrom": 2.376, "formation_energy_ev_per_atom": -0.181, "static_dielectric_constant": 7.077, "refractive_index": 2.36, "tauc_gap_ev": 1.465, "bulk_modulus_gpa": 10.691, "shear_modulus_gpa": 5.229, "electronic_dielectric_constant": 5.532, "hse06_gap_between_levels_at_gamma_ev": 2.109, "failures": [], "structure_from_the_learned_potential": {"cubic_cell_side_angstrom": 14.6, "positions_angstrom": {"Ge": [[0.118, 0.057, 8.184], [3.232, 9.069, 10.591], [4.967, 14.562, 4.307], [9.497, 7.479, 1.163], [1.974, 13.426, 2.539], [4.866, 1.92, 12.128], [12.861, 5.008, 13.532], [8.755, 7.582, 7.188], [3.201, 5.616, 6.0], [1.792, 5.714, 14.537], [11.644, 4.797, 10.778], [10.917, 13.534, 0.361], [2.591, 0.526, 10.538], [5.676, 7.959, 5.006], [8.586, 11.356, 13.213], [9.573, 1.166, 6.035], [1.05, 3.202, 6.564], [11.435, 9.952, 7.2], [4.291, 11.084, 3.895], [11.746, 10.071, 0.152], [1.289, 4.417, 3.18], [7.614, 7.957, 14.177], [8.671, 6.676, 3.91], [0.481, 8.645, 9.25], [6.176, 9.597, 11.35], [11.891, 12.964, 7.019], [14.322, 12.558, 0.064], [5.378, 4.911, 13.566], [9.283, 3.992, 8.066]], "Se": [[2.405, 14.072, 8.421], [5.12, 9.069, 2.985], [7.812, 5.863, 8.486], [0.968, 5.543, 6.773], [0.05, 2.795, 4.407], [6.153, 12.205, 6.773], [14.229, 13.599, 2.212], [3.301, 2.389, 7.002], [10.819, 11.51, 5.493], [12.345, 4.155, 1.103], [12.929, 8.305, 6.262], [7.828, 2.44, 7.044], [2.602, 0.283, 4.286], [5.041, 2.701, 14.388], [10.934, 11.601, 1.76], [1.945, 12.493, 13.843], [12.39, 11.429, 8.776], [13.266, 3.422, 11.833], [3.667, 7.896, 6.243], [9.98, 3.214, 10.197], [10.568, 10.161, 12.689], [14.318, 2.393, 8.333], [10.977, 6.144, 12.615], [1.436, 10.579, 10.244], [7.298, 9.188, 6.205], [14.52, 6.69, 13.473], [3.297, 5.691, 12.711], [2.337, 7.271, 1.658], [5.995, 6.515, 0.631], [11.804, 7.88, 1.034], [5.638, 14.469, 6.612], [12.4, 6.2, 8.955], [10.956, 2.803, 4.982], [0.438, 0.594, 11.547], [6.819, 4.752, 11.635], [7.438, 11.584, 11.159], [4.228, 9.58, 12.698], [4.429, 4.359, 7.574], [4.424, 14.213, 11.761], [12.928, 8.163, 10.161], [3.541, 4.581, 3.887], [0.48, 6.664, 2.949], [14.086, 10.215, 14.51], [2.112, 11.124, 3.015], [13.163, 1.955, 1.12], [8.83, 13.64, 13.833], [8.675, 8.811, 2.957], [7.992, 1.218, 2.804], [0.366, 9.23, 6.918], [1.546, 3.564, 0.962], [9.756, 9.125, 8.637], [11.188, 0.811, 1.833], [12.638, 13.574, 13.345], [13.944, 13.779, 6.127], [10.453, 0.014, 7.916], [2.147, 7.077, 9.882], [5.866, 2.004, 3.519], [10.265, 6.629, 5.654], [4.09, 11.232, 6.278], [2.954, 14.178, 0.514], [6.562, 5.825, 4.585], [11.457, 3.657, 7.088], [8.763, 14.271, 4.379], [7.621, 7.738, 11.821], [7.133, 10.253, 0.159], [9.404, 5.314, 2.151], [5.747, 12.734, 3.019], [13.722, 13.814, 10.174], [5.198, 9.229, 9.249], [3.06, 2.827, 10.885], [7.002, 2.405, 11.294]]}}, "structure_relaxed_by_dft": {"cubic_cell_side_angstrom": 14.679, "positions_angstrom": {"Ge": [[0.187, 0.012, 8.265], [3.255, 9.103, 10.619], [4.99, 14.637, 4.273], [9.515, 7.585, 1.14], [2.017, 13.481, 2.475], [4.864, 2.02, 12.174], [12.881, 5.018, 13.69], [8.79, 7.633, 7.211], [3.223, 5.636, 6.058], [1.787, 5.707, 14.673], [11.684, 4.82, 10.899], [10.94, 13.61, 0.4], [2.616, 0.529, 10.641], [5.691, 8.012, 5.065], [8.591, 11.447, 13.306], [9.696, 1.151, 6.066], [1.066, 3.192, 6.628], [11.519, 9.971, 7.226], [4.313, 11.139, 3.896], [11.786, 10.168, 0.121], [1.313, 4.404, 3.235], [7.639, 8.042, 14.247], [8.686, 6.775, 3.906], [0.504, 8.64, 9.283], [6.202, 9.68, 11.413], [12.046, 13.016, 7.05], [14.366, 12.679, 0.037], [5.414, 4.989, 13.642], [9.377, 4.04, 8.049]], "Se": [[2.481, 14.124, 8.534], [5.103, 9.088, 3.03], [7.881, 5.897, 8.51], [0.98, 5.537, 6.842], [0.064, 2.785, 4.471], [6.123, 12.285, 6.772], [14.337, 13.684, 2.197], [3.339, 2.391, 6.93], [10.936, 11.572, 5.528], [12.435, 4.162, 1.198], [12.99, 8.282, 6.318], [7.946, 2.422, 7.094], [2.627, 0.3, 4.207], [5.122, 2.772, 14.45], [10.949, 11.651, 1.765], [1.906, 12.551, 13.861], [12.506, 11.443, 8.793], [13.211, 3.376, 12.029], [3.69, 7.921, 6.327], [10.055, 3.258, 10.198], [10.572, 10.258, 12.757], [14.427, 2.354, 8.407], [11.052, 6.227, 12.707], [1.455, 10.607, 10.232], [7.326, 9.254, 6.247], [14.581, 6.66, 13.61], [3.292, 5.722, 12.842], [2.301, 7.277, 1.72], [6.019, 6.617, 0.63], [11.827, 7.972, 0.989], [5.597, 14.548, 6.593], [12.488, 6.175, 9.067], [11.002, 2.816, 4.948], [0.439, 0.602, 11.604], [6.746, 4.9, 11.627], [7.45, 11.682, 11.245], [4.238, 9.621, 12.741], [4.449, 4.34, 7.606], [4.497, 14.366, 11.865], [13.037, 8.174, 10.22], [3.566, 4.626, 3.934], [0.453, 6.635, 3.006], [14.13, 10.331, 14.568], [2.168, 11.167, 2.931], [13.216, 1.951, 1.211], [8.836, 13.72, 13.965], [8.679, 8.918, 2.949], [8.052, 1.144, 2.84], [0.365, 9.181, 6.946], [1.572, 3.547, 1.008], [9.829, 9.155, 8.664], [11.262, 0.769, 1.926], [12.626, 13.69, 13.43], [14.152, 13.761, 6.199], [10.677, 0.052, 7.941], [2.186, 7.086, 9.926], [5.949, 1.995, 3.528], [10.299, 6.725, 5.64], [4.069, 11.277, 6.274], [2.985, 14.203, 0.427], [6.604, 5.887, 4.636], [11.535, 3.752, 7.008], [8.811, 14.304, 4.464], [7.666, 7.834, 11.887], [7.132, 10.327, 0.159], [9.449, 5.416, 2.147], [5.805, 12.781, 3.045], [13.881, 13.812, 10.26], [5.246, 9.286, 9.296], [2.988, 2.854, 10.97], [6.951, 2.56, 11.248]]}}, "run_times": ["melt and quench on a learned NEP in LAMMPS, and an anneal on PET-MAD-S 1.6, 6 runs (100 atoms): 1,033 to 1,195 s each on 4 vCPUs (AMD EPYC).", "r²SCAN+rVV10 relaxation in VASP, 6 runs (100 atoms): 370 to 1,486 s each on 16 vCPUs (AMD EPYC, Intel Xeon).", "r²SCAN response to a field in VASP, 4 runs (100 atoms): 935 to 3,420 s each on 16 vCPUs (AMD EPYC, Intel Xeon).", "r²SCAN+rVV10 force constants in VASP, 4 runs (100 atoms): 425 to 513 s each on 16 vCPUs (AMD EPYC, Intel Xeon).", "r²SCAN+rVV10 elastic constants in VASP, 6 runs (100 atoms): 825 to 1,074 s each on 16 vCPUs (AMD EPYC, Intel Xeon).", "HSE06 levels in VASP, 4 runs (100 atoms): 151 to 190 s each on 16 vCPUs (Intel Xeon).", "r²SCAN optical spectrum in VASP, 4 runs (100 atoms): 423 to 475 s each on 16 vCPUs (Intel Xeon)."]}